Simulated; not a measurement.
{"formula": "Ba2ZnO3", "space_group": "C2/c", "property": "Seebeck coefficient against doping and temperature", "of": {"carriers": "holes"}, "method": {"name": "Boltzmann equation at a constant relaxation time, on r²SCAN's bands with spin–orbit coupling", "program": "The DFT code and BoltzTraP2 26.3.1", "known_error": "In our only tests with gaps over 1 eV in r²SCAN, on three oxides and TiCoSb, whose gaps reach 2.2 eV, it fell short of all 14 measured coefficients, typically by a third."}, "notes": ["BoltzTraP2 interpolated the bands from 198 k-points that symmetry leaves distinct, and misses further points near the edges by about 4 meV.", "Each mass is that of one parabolic band with as many holes and the same conductivity or Seebeck coefficient.", "The values without an axis are for grains of all orientations side by side. In so low a symmetry the axes are the conductivity's principal ones, which are found anew at each doping and temperature.", "While one sign of carrier conducts, the coefficient depends on how the relaxation time changes with energy, and not on its length. The second set of values has scattering in proportion to the density of states, which in doped crystals missed measurements by more, nearly always falling short, and sometimes had the wrong sign.", "Doping only moves the Fermi level in the static crystal's bands, which is crude at 10²¹ per cm³. Phonon drag and polarons are left out, and whether the crystal can be so doped or so heated isn't calculated.", "The remaining notes are on the crystal's structure and ground state.", "A crystal with this formula and space group has been made, but this one began from another, predicted structure, and needn't have the same arrangement of atoms.", "The gap in r²SCAN is typically 20 to 30% too narrow, by our tests."], "caution": "Some of these results are doubtful; see the notes after them.", "structure": {"cell": {"a": 10.648, "b": 6.598, "c": 6.818, "beta": 112.9}, "sites": [["Ba", "8f", 0.1628, 0.1643, 0.1909], ["Zn", "4e", 0, 0.6003, 0.25], ["O", "4e", 0, 0.8922, 0.25], ["O", "8f", 0.1588, 0.4783, 0.447]], "relaxed_in": "r²SCAN", "starting_structure": "a calculated one from the Alexandria database"}, "values": {"net_doping_per_cm3": [1e+18, 1e+19, 1e+20, 1e+21], "seebeck_coefficient_microvolt_per_K": {"300 K": [771, 573, 375, 180], "600 K": [840, 641, 443, 246], "900 K": [875, 676, 478, 280]}, "seebeck_coefficient_with_scattering_by_density_of_states_microvolt_per_K": {"300 K": [718, 520, 323, 142], "600 K": [819, 621, 423, 231], "900 K": [866, 668, 470, 274]}, "seebeck_coefficient_by_axis_microvolt_per_K": {"best conducting": {"300 K": [757, 559, 361, 167], "600 K": [831, 632, 434, 238], "900 K": [871, 672, 474, 277]}, "second": {"300 K": [795, 596, 398, 200], "600 K": [855, 657, 459, 261], "900 K": [882, 684, 486, 287]}, "third": {"300 K": [775, 577, 379, 185], "600 K": [836, 637, 439, 241], "900 K": [871, 672, 474, 276]}}, "conductivity_over_relaxation_time_1e18_per_ohm_m_s": {"300 K": [0.0042, 0.042, 0.42, 3.7], "600 K": [0.0026, 0.026, 0.26, 2.4], "900 K": [0.002, 0.02, 0.2, 1.9]}, "conductivity_over_relaxation_time_by_axis_1e18_per_ohm_m_s": {"best conducting": {"300 K": [0.0066, 0.066, 0.64, 5.4], "600 K": [0.0037, 0.037, 0.37, 3.4], "900 K": [0.0028, 0.028, 0.28, 2.7]}, "second": {"300 K": [0.0035, 0.035, 0.34, 3.2], "600 K": [0.0025, 0.025, 0.25, 2.4], "900 K": [0.0021, 0.021, 0.21, 2.0]}, "third": {"300 K": [0.0026, 0.026, 0.26, 2.3], "600 K": [0.0016, 0.016, 0.16, 1.5], "900 K": [0.0012, 0.012, 0.12, 1.2]}}, "fermi_level_below_the_valence_band_top_eV": {"300 K": [-0.18, -0.12, -0.06, 0.01], "600 K": [-0.41, -0.29, -0.18, -0.05], "900 K": [-0.66, -0.48, -0.3, -0.12]}, "conductivity_mass_in_electron_masses": {"300 K": [6.7, 6.7, 6.8, 7.7], "600 K": [11, 11, 11, 12], "900 K": [14, 14, 14, 14]}, "seebeck_mass_in_electron_masses": {"300 K": [8.6, 8.6, 8.6, 8.1], "600 K": [7.3, 7.3, 7.3, 7.1], "900 K": [6.4, 6.4, 6.4, 6.2]}, "highest_power_factor_over_relaxation_time_1e10_W_per_m_K2_s": {"300 K": 12, "600 K": 15, "900 K": 15}, "doping_at_that_power_factor_per_cm3": {"300 K": 9e+20, "600 K": 1e+21, "900 K": 1e+21}, "seebeck_coefficient_at_that_power_factor_microvolt_per_K": {"300 K": 190, "600 K": 246, "900 K": 280}, "gap_of_these_bands_eV": 3.52}, "ground_state": {"method": "r²SCAN", "program": "dft", "energy_above_hull_meV_per_atom": 48, "magnetic_order": "none"}, "notes_on_the_results": {"notes": ["The holes are so heavy that they may hop rather than move in bands, which the calculation assumes.", "The bands have a gap of 3.52 eV, against a gap of 3.52 eV without spin–orbit coupling.", "Within 0.3 eV of their top, the valence bands have maxima at a point near k = (1, 0, −0.32) (2 valleys), at a point near k = (0.01, 0.26, 0) (2 valleys, 0.01 eV lower), at the zone-boundary point k = (0.5, 0.5, 0) (2 valleys, 0.08 eV lower), at a point near k = (0.72, 0, −0.4) (2 valleys, 0.10 eV lower) and further off at other points. Here k is in the reciprocal axes of the conventional cell. Valleys with a barrier of under 15 meV between them count as one.", "The highest power factor is sought among the dopings of 10¹⁷ to 10²¹ per cm³ that give the coefficient the carriers' own sign, and leave the Fermi level within 0.5 eV of the gap. At 600 and 900 K it is still rising at one of those limits.", "The remaining notes are on the crystal's structure and ground state.", "The crystal lies 48 meV per atom above another structure of this formula, a measured one (COD 2002534) in space group C2/c too but with its atoms arranged differently."]}, "run_times": {"this_property": ["r²SCAN+SOC single point with band energies, 3 runs (12 atoms, 48 k-points): from 10 s (bands at 48 k-points) to 18 s (bands at 131 k-points) on 16 vCPUs (AMD EPYC), summing to 46 s.", "BoltzTraP2, band interpolation and Boltzmann transport (12 atoms, 14 bands, 198 irreducible k-points): 10 s on 4 vCPUs (AMD EPYC).", "BoltzTraP2, band interpolation and search for valleys (12 atoms, 14 bands, 198 irreducible k-points): 5 s on 4 vCPUs (AMD EPYC).", "Together these used 13 vCPU-minutes."]}}